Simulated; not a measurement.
{"conductor": "Cu (fcc)", "grain_boundary": "asymmetric 52.2° boundary (3 -4 0)/(2 -11 10) (Σ75)", "guest": "S", "series": ["One S atom in each repeat of the asymmetric 52.2° boundary (3 -4 0)/(2 -11 10) (Σ75) of Cu (fcc)"], "method_of_the_energies": "Plane-wave PAW DFT in our DFT code, at 0 K, without vibrations or spin–orbit coupling. The periodic cell has 251 atoms, and two boundaries about 15 Å apart, which an inversion makes alike. r²SCAN relaxed its atoms (to 0.015 eV/Å, on a coarser mesh, and without the program's test for saddles) and its third vector. The energies are single points on a mesh of 20 k-points in the whole zone, in a single layer along the normal, with a Gaussian smearing of 0.15 eV extrapolated to none, and with the search for lower electronic states on. Those in PBEsol and RPBE are on r²SCAN's structures, scaled evenly to each method's own bulk volume. The plane waves fade out smoothly around 540 eV in r²SCAN, 510 eV in PBEsol and 510 eV in RPBE. The segregation energy is the cost of moving the guest to the boundary from the perfect crystal, so a negative one favours the boundary. In the perfect crystal the guest has the lowest of 3 forms that r²SCAN relaxed, in holes that a learned potential proposed or in an atom's place. That cell is fixed, and has 144 sites and 78 k-points. Any of the host's atoms that are gained or lost count at the bulk's energy. The clean boundary has the same cutoffs and k-points.", "method_of_the_resistance": "Landauer transmission at zero bias between two semi-infinite perfect crystals, from plane-wave PAW DFT in our DFT code, in r²SCAN, PBEsol and LAK (the meta-GGA of Lebeda, Aschebrock and Kümmel), all on one structure. The junction's potential comes from a slab of 379 atoms, with about 15 Å or more of each crystal, k-points that span 38 Å or more, a Gaussian smearing of 0.1 eV and no search for lower electronic states. Each crystal's potential comes from a bulk run of its own. The plane waves fade out smoothly around 540 eV in r²SCAN, 510 eV in PBEsol and 570 eV in LAK. The conductance per area, G, is averaged over the electrons' energies at 300 K, with the atoms at rest, and is summed over 62 inequivalent k-points in r²SCAN, on a fixed mesh of 12×10. With G₁ and G₂ the perfect crystals' ballistic conductances, the specific resistance is 1/G − (1/G₁ + 1/G₂)/2, a formula that takes the arriving electrons' directions to be randomised. 1 fΩ m² is 10⁻¹⁵ Ω m². The junction is one boundary of the periodic cell, cut midway to the next on each side, and not relaxed again. The program's second, refined self-consistent run was left out.", "structure_found_by": "The clean boundary is the lowest that r²SCAN relaxed after a search on learned potentials. The learned potential PET-MAD relaxed one S atom in each of 176 of the boundary's holes, which gave 62 unlike sites that lie within 4 Å of its plane and beside a disturbed atom. This series takes that potential's three lowest, and others spread evenly over its ranks. This one was number 9 from the lowest, and r²SCAN relaxed it, with no annealing. The guests repeat with the cell.", "tests": "For three lone O and C atoms at such boundaries in Ru and Cu, finer meshes at the boundary changed the segregation energy by at most 0.025 eV (2.5%). A finer sum over k-points, with 15 Å of each crystal in place of 11, changed the added resistance by at most 3% of itself. Thicker grains weren't tested with a guest. Without one, grains about 1.7 times as thick changed the resistance by 7% in MoSi2, by 4% in Cu and by under 2% in seven other conductors. On 15 ordered grain boundaries in 11 conductors, 25 Å of each crystal in the slab changed the resistance by at most 0.5%. As a second code, SIESTA with TBtrans repeated 21 of our smaller general boundaries and faults in PBEsol, on the same structures and by the same formula. Of those, 9 had guests, and all were drawn at random. Our DFT code's whole resistance differed from SIESTA's by a median 0.9%, and by at most 19%.", "lab_check": "We found no usable measurement of what a known amount of an impurity adds to a boundary's resistance. On elemental metals' clean boundaries this method missed its lab check, as in earlier studies, since real polycrystals resisted up to several times as much. These energies haven't been compared with measurements.", "geometry": {"chosen": "At random, from the boundaries with unlike planes on the two sides that fit a small periodic cell, are turned by over 15° and lie over 10° from a symmetric one, leaving out those near Σ3 to Σ11. It stands for a general boundary, but isn't a draw from a real film's.", "lower grain": {"plane": "(3 -4 0)", "along_x": "[4 3 1]"}, "upper grain": {"plane": "(2 -11 10)", "along_x": "[5 0 -1]"}, "disorientation_deg": 52.2, "that_smallest_equivalent_rotation's_axis_from_the_boundary's_normal_deg": 90, "sigma": 75, "largest_strain_of_either_grain_in_the_plane_percent": 0.0, "r²SCAN_lattice_constants_A": [3.576, 3.576, 3.576]}, "doubts": ["Some of these results are doubtful; see the notes after them."], "guests_per_nm2": 1.04, "segregation_energy_eV": {"r²SCAN": -0.82, "PBEsol": -0.73, "RPBE": -0.67}, "resistance": {"r²SCAN": {"specific_resistance_fOhm_m2": 0.343, "conductance_per_fOhm_m2": 0.8337, "perfect_crystal's_ballistic_conductance_per_fOhm_m2": 1.17, "percent_of_channels_reflected": 28.6, "percent_that_must_reflect_for_want_of_a_channel_at_the_same_wavevector_of_this_cell": 3.0, "change_in_the_resistance_on_every_other_k_point_percent": 1.0}, "PBEsol": {"specific_resistance_fOhm_m2": 0.334, "conductance_per_fOhm_m2": 0.8404, "perfect_crystal's_ballistic_conductance_per_fOhm_m2": 1.17, "percent_of_channels_reflected": 28.1, "percent_that_must_reflect_for_want_of_a_channel_at_the_same_wavevector_of_this_cell": 3.0, "change_in_the_resistance_on_every_other_k_point_percent": 0.9}, "LAK": {"specific_resistance_fOhm_m2": 0.356, "conductance_per_fOhm_m2": 0.8244, "perfect_crystal's_ballistic_conductance_per_fOhm_m2": 1.17, "percent_of_channels_reflected": 29.3, "percent_that_must_reflect_for_want_of_a_channel_at_the_same_wavevector_of_this_cell": 3.0, "change_in_the_resistance_on_every_other_k_point_percent": 0.7}}, "its_range_across_methods_as_percent_of_their_mean": 6.2, "resistivity_that_one_such_boundary_across_a_line_every_10_nm_would_add_uOhm_cm": {"r²SCAN": 3.43, "PBEsol": 3.34, "LAK": 3.56}, "the_clean_boundary": {"r²SCAN_energy_J_m2": 0.93, "specific_resistance_fOhm_m2": {"r²SCAN": 0.196, "PBEsol": 0.195, "LAK": 0.202}}, "added_resistance": {"fOhm_m2": {"r²SCAN": 0.147, "PBEsol": 0.139, "LAK": 0.154}, "as_percent_of_the_clean": {"r²SCAN": 75.3, "PBEsol": 71.3, "LAK": 76.2}, "agreement": "Every method has the resistance rise.", "fOhm_m2_on_every_other_k_point": {"r²SCAN": 0.148, "PBEsol": 0.14, "LAK": 0.155}}, "the_boundary": {"about": "In r²SCAN, against the perfect crystal with as many atoms. An atom is disturbed if its dozen or so nearest neighbours lie, as a root mean square, over 0.25 Å from their places on either side. Those counts, the distances and the holes are of the host's atoms alone. A guest's neighbours reach to 1.25 times its shortest bond to another element, allowing for the atoms' sizes.", "guests": [{"height_over_the_boundary's_plane_A": 0.5, "neighbours_A": [["Cu", 2.3], ["Cu", 2.32], ["Cu", 2.32], ["Cu", 2.37], ["Cu", 2.44], ["Cu", 2.47], ["Cu", 2.49], ["Cu", 2.83]], "Voronoi_volume_A3": 12.5, "Bader_charge_e": -0.76}], "the_guest_in_the_bulk": {"sort": "in an atom's place", "neighbours_A": [["Cu", 2.55], ["Cu", 2.56], ["Cu", 2.56], ["Cu", 2.56], ["Cu", 2.56], ["Cu", 2.56], ["Cu", 2.56], ["Cu", 2.57], ["Cu", 2.57], ["Cu", 2.57], ["Cu", 2.57], ["Cu", 2.57]], "Voronoi_volume_A3": 11.9, "Bader_charge_e": -0.75}, "farthest_that_a_host_atom_moved_A": 2.27, "with_the_guests": {"repeat's_area_A2": 95.9, "excess_volume_A3_per_A2": 0.38, "disturbed_atoms_per_nm2": 41.7, "thickness_of_their_layer_A": 6.5, "change_in_pairs_within_3.05_A_per_nm2": {"Cu–Cu": -20.9}, "shortest_distances_A": {"Cu–Cu": {"here": 2.32, "in_the_bulk": 2.53}}, "roomiest_hole's_distance_to_its_atoms_A": {"here": 2.34, "in_the_bulk": 1.79}}, "clean": {"repeat's_area_A2": 95.9, "excess_volume_A3_per_A2": 0.21, "disturbed_atoms_per_nm2": 38.6, "thickness_of_their_layer_A": 5.9, "change_in_pairs_within_3.05_A_per_nm2": {"Cu–Cu": -10.4}, "shortest_distances_A": {"Cu–Cu": {"here": 2.29, "in_the_bulk": 2.53}}, "roomiest_hole's_distance_to_its_atoms_A": {"here": 2.0, "in_the_bulk": 1.79}}}, "structure": {"repeat_in_the_plane_A": [[9.1162, 0.0, 0.0], [2.1037, 10.5187, 0.0]], "lower_crystal": {"fills_the_heights_below_A": -0.179, "vectors_A": [[0.7012, 3.5062, 0.0], [-8.415, 3.5062, 0.0], [-2.4544, 0.4909, 0.3576]], "atoms_A": [["Cu", 0.0, 0.0, 0.0]]}, "atoms_between_A": [["Cu", 1.408, 7.016, -0.014], ["Cu", 0.0, 0.0, 0.0], ["Cu", 0.695, 3.503, 0.014], ["Cu", 8.071, 7.521, 0.342], ["Cu", 7.359, 3.99, 0.362], ["Cu", 6.663, 0.482, 0.365], ["Cu", 4.904, 4.472, 0.713], ["Cu", 5.617, 8.013, 0.714], ["Cu", 4.201, 0.974, 0.719], ["Cu", 3.159, 8.494, 1.049], ["Cu", 2.453, 4.971, 1.066], ["Cu", 1.742, 1.468, 1.084], ["Cu", 9.821, 8.982, 1.426], ["Cu", 9.12, 5.474, 1.434], ["Cu", 8.412, 1.95, 1.459], ["Cu", 6.659, 5.964, 1.747], ["Cu", 5.955, 2.429, 1.782], ["Cu", 7.366, 9.485, 1.809], ["Cu", 4.212, 6.454, 2.122], ["Cu", 4.907, 9.968, 2.144], ["Cu", 3.496, 2.918, 2.167], ["Cu", 1.76, 6.954, 2.483], ["Cu", 2.446, 10.446, 2.509], ["Cu", 1.046, 3.422, 2.522], ["Cu", 8.414, 7.452, 2.829], ["Cu", 7.722, 3.911, 2.844], ["Cu", 7.011, 0.411, 2.891], ["Cu", 5.246, 4.398, 3.17], ["Cu", 5.971, 7.938, 3.209], ["Cu", 4.554, 0.908, 3.267], ["Cu", 3.505, 8.427, 3.54], ["Cu", 2.81, 4.895, 3.552], ["Cu", 2.089, 1.379, 3.598], ["Cu", 9.51, 5.415, 3.928], ["Cu", 10.142, 8.905, 3.939], ["Cu", 8.761, 1.872, 4.0], ["Cu", 7.012, 5.883, 4.176], ["Cu", 6.306, 2.376, 4.266], ["Cu", 7.701, 9.412, 4.353], ["Cu", 4.557, 6.402, 4.602], ["Cu", 5.262, 9.866, 4.639], ["Cu", 3.846, 2.836, 4.718], ["Cu", 2.119, 6.877, 4.977], ["Cu", 2.735, 10.344, 5.023], ["Cu", 1.427, 3.359, 5.028], ["Cu", 8.728, 7.315, 5.3], ["Cu", 8.189, 3.912, 5.314], ["Cu", 7.306, 0.357, 5.465], ["Cu", 5.579, 4.385, 5.592], ["Cu", 6.277, 7.794, 5.735], ["Cu", 4.882, 0.914, 5.9], ["Cu", 3.208, 4.847, 5.999], ["Cu", 3.786, 8.308, 6.027], ["Cu", 2.419, 1.215, 6.08], ["Cu", 10.361, 8.735, 6.435], ["Cu", 9.141, 1.859, 6.542], ["Cu", 7.273, 5.717, 6.588], ["Cu", 10.042, 5.487, 6.591], ["Cu", 6.764, 2.567, 6.634], ["Cu", 7.914, 9.291, 6.854], ["Cu", 5.451, 9.686, 7.099], ["Cu", 4.837, 6.296, 7.171], ["Cu", 2.019, 3.136, 7.406], ["Cu", 3.022, 10.154, 7.502], ["Cu", 4.567, 3.225, 7.537], ["Cu", 8.634, 7.212, 7.747], ["Cu", 8.627, 4.081, 7.879], ["Cu", 2.666, 7.578, 8.064], ["Cu", 6.105, 0.798, 8.087], ["Cu", 3.652, 1.113, 8.334], ["Cu", 3.013, 5.124, 8.38], ["Cu", 6.322, 7.918, 8.419], ["S", 8.353, 0.808, 8.593], ["Cu", 6.586, 5.528, 8.835], ["Cu", 9.74, 8.986, 8.924], ["Cu", 6.742, 3.1, 8.99], ["Cu", 10.083, 6.179, 9.251], ["Cu", 1.555, 1.329, 9.345], ["Cu", 4.273, 9.216, 9.369], ["Cu", 1.282, 3.778, 9.539], ["Cu", 4.466, 6.713, 9.641], ["Cu", 7.445, 9.733, 9.809], ["Cu", 4.744, 4.219, 9.871], ["Cu", 5.1, 1.764, 10.09], ["Cu", 7.994, 7.258, 10.129], ["Cu", 8.289, 4.731, 10.345], ["Cu", 8.621, 2.275, 10.439], ["Cu", 2.096, 10.248, 10.502], ["Cu", 2.36, 7.79, 10.547], ["Cu", 2.706, 5.297, 10.843], ["Cu", 3.329, 0.271, 10.886], ["Cu", 3.007, 2.756, 10.899], ["Cu", 5.859, 8.25, 11.022], ["Cu", 6.189, 5.777, 11.265], ["Cu", 6.88, 0.746, 11.437], ["Cu", 6.528, 3.283, 11.446], ["Cu", 9.349, 8.809, 11.47], ["Cu", 9.701, 6.298, 11.721], ["Cu", 0.918, 3.794, 11.932], ["Cu", 1.287, 1.3, 11.94], ["Cu", 3.779, 9.29, 11.986], ["Cu", 4.098, 6.815, 12.171], ["Cu", 4.423, 4.296, 12.362], ["Cu", 7.226, 9.819, 12.419], ["Cu", 4.766, 1.792, 12.483], ["Cu", 7.601, 7.32, 12.62], ["Cu", 7.931, 4.825, 12.836], ["Cu", 8.281, 2.304, 12.933], ["Cu", 10.759, 10.327, 12.957], ["Cu", 1.989, 7.839, 13.071], ["Cu", 2.328, 5.338, 13.304], ["Cu", 2.675, 2.831, 13.426], ["Cu", 3.031, 0.325, 13.46], ["Cu", 5.507, 8.347, 13.548], ["Cu", 5.83, 5.84, 13.746], ["Cu", 6.177, 3.339, 13.922], ["Cu", 6.537, 0.833, 13.955], ["Cu", 8.992, 8.862, 14.002], ["Cu", 9.343, 6.363, 14.204], ["Cu", 9.676, 3.851, 14.391], ["Cu", 0.927, 1.354, 14.45], ["Cu", 3.394, 9.373, 14.504], ["Cu", 3.738, 6.876, 14.655], ["Cu", 4.073, 4.364, 14.861], ["Cu", 4.425, 1.867, 14.968], ["Cu", 6.894, 9.893, 14.978], ["Cu", 7.243, 7.384, 15.115]], "upper_crystal": {"fills_the_heights_above_A": 15.216, "vectors_A": [[9.1162, 0.0, 0.0], [2.1037, 10.5187, 0.0], [0.3506, -2.5011, 0.1192]], "atoms_A": [["Cu", 7.236, 7.383, 15.157]]}}, "notes_on_the_results": {"doubts": ["The host has changed its form, which the added resistance includes. With the guests taken out again, r²SCAN relaxes it to 0.19 eV a repeat above the clean form, where it has 0.193 fΩ m² against the clean form's 0.196."]}, "run_times": ["relaxations of the guest in the boundary's holes, on the learned potential PET-MAD (251 atoms): 1,486 s on 32 vCPUs (AMD EPYC).", "r²SCAN relaxation of the boundary with its guest, in our DFT code (251 atoms): 17 s on one H100.", "r²SCAN single points of the grains' perfect crystals, in our DFT code, 2 runs (1 atoms): 8 to 14 s each on one H200.", "r²SCAN relaxation of the clean boundary, in our DFT code (249 atoms): 11 s on one H200.", "relaxations of the guest in the perfect crystal's holes, on the learned potential PET-MAD (145 atoms): 203 s on 32 vCPUs (AMD EPYC).", "r²SCAN relaxation of the guest in the perfect crystal, in our DFT code, 3 runs (144 to 145 atoms): 15 to 19 s each on one H200.", "r²SCAN single point of the perfect supercell, in our DFT code (144 atoms): 45 s on 16 vCPUs (AMD EPYC).", "r²SCAN single point of the guest in the perfect crystal, in our DFT code (144 atoms): 100 s on one H200.", "r²SCAN single point of the perfect supercell, in our DFT code (144 atoms): 127 s on one H200.", "PBEsol relaxation of the bulk, in our DFT code (1 atoms): 6 s on 16 vCPUs (AMD EPYC).", "PBEsol single point of the guest in the perfect crystal, in our DFT code (144 atoms): 51 s on one H200.", "PBEsol single point of the perfect supercell, in our DFT code (144 atoms): 35 s on one H200.", "RPBE relaxation of the bulk, in our DFT code (1 atoms): 6 s on 16 vCPUs (AMD EPYC).", "RPBE single point of the guest in the perfect crystal, in our DFT code (144 atoms): 71 s on one H200.", "RPBE single point of the perfect supercell, in our DFT code (144 atoms): 41 s on one H200.", "r²SCAN single point of the bicrystal with its guests, in our DFT code (251 atoms): 82 s on one H100.", "PBEsol single point of the bicrystal with its guests, in our DFT code (251 atoms): 46 s on one H100.", "PBEsol single points of the grains' perfect crystals, in our DFT code (1 atoms): 14 s on one H200.", "RPBE single point of the bicrystal with its guests, in our DFT code (251 atoms): 47 s on one H100.", "RPBE single points of the grains' perfect crystals, in our DFT code (1 atoms): 12 s on one H200.", "r²SCAN single point of the bicrystal, in our DFT code (249 atoms): 128 s on one H200.", "PBEsol single point of the bicrystal, in our DFT code (249 atoms): 43 s on one H200.", "RPBE single point of the bicrystal, in our DFT code (249 atoms): 45 s on one H200.", "r²SCAN transmission in our DFT code, 2 runs (378 to 379 atoms): 267 to 291 s each on one H100.", "PBEsol transmission in our DFT code (379 atoms): 240 s on one H100.", "LAK transmission in our DFT code (379 atoms): 309 s on one H100.", "r²SCAN transmission in our DFT code (378 atoms): 236 s on one H200.", "PBEsol transmission in our DFT code (378 atoms): 226 s on one H200.", "LAK transmission in our DFT code (378 atoms): 264 s on one H200.", "r²SCAN relaxation of the boundary with its guests taken out again, in our DFT code (249 atoms): 1,460 s on 16 vCPUs (Intel Xeon)."]}